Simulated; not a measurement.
{"what": "the Ge 2p and O 1s XPS lines at a defect", "defect": "a dangling bond on Ge, backed by three Ge", "place": "1.5 Å into the Ge from interface 2, Ge(001) under GeO₂", "stack": "GeO₂ on Ge(001)", "series": ["XPS lines: the dangling bonds of one stack, in a stack of GeO₂ on Ge(001)"], "model": "The clean cell has 193 atoms and is 11.4 × 11.4 Å in the plane. It repeats 18 Å of Ge and 11 Å of amorphous GeO₂, with no vacuum. In the plane the Ge has r²SCAN's lattice constant (a = 5.677 Å). The film is one small, fully bonded network of about 3.6 g/cm³, which stands in for the glass. The channel's atoms with one, two and three bonds to O number 4, 4 and 0 at interface 1, and 1, 4 and 3 at interface 2. The cell is one of 48 networks that were annealed by switching bonds under a model of springs, with six H atoms on chosen sorts of site. The learned potential PET-MAD relaxed the lowest, and r²SCAN chose among eight for a low energy, a clean gap, a small field in the channel and a usual density. The cell was aged until 47 anneals and pushes with PET-MAD proposed nothing that r²SCAN put 0.01 eV lower. r²SCAN then relaxed its atoms and its period. A real interface has many local structures, and this is only one.", "method": "XPS binding energies by ΔSCF in VASP 6.6.1, with plane waves to 420 eV and PAW potentials, in the screened hybrid HSE06, the meta-GGA r²SCAN and the GGA PBEsol, each self-consistent. A binding energy is the total energy with one core electron taken from one atom, less the ground state's, with the atoms held. The valence electrons relax about the hole. The hole is spherical and has no spin, and the other core electrons are frozen, so there are no multiplets, spin–orbit splittings, satellites or widths. The structures were relaxed beforehand in our DFT code's HSE06. The runs have the one k-point (¼, ¼, ¼). The electron leaves the cell, and the hole's periodic images are removed by this study's own solution of Komsa and Pasquarello's model, with the layers' calculated optical permittivities. That leaves a lone hole at its nearest interface, with the thick layer on each side going on for ever, and with any layer of under 8.5 Å between them as it is. No layer has free carriers. The defect has the lowest form that a search found near its site, from starts that were built by rule or proposed by learned potentials. It's named as it was built, and its bonds show what it became. Only a few of the added and near atoms have a hole. Most near ones were picked for a bond to an added atom or for the largest change of their potential in our DFT code, so they aren't typical. Each charge has the spin that a search for lower electronic states found in our DFT code, and keeps it with the hole. Of the charges that stayed at the defect, those given are up to three that HSE06 has lowest as the Fermi level crosses the gap of Ge, with the one at its top, and the neutral one of a bare O vacancy. None under −4 was tried, and those over +4 only for some impurities and added protons. The defect's own images are removed by that model too, with static permittivities, and its cell is lined up with the clean stack at the far atoms. The PAW files are Ge_d_GW, H and O. VASP's warning from BRMIX comes once, as a charged cell's run starts from neutral atoms' densities, and is harmless there. Where mixing didn't settle, a run went on by direct minimisation, and any error from FEXCP is that first try's.", "known_errors": "Against measurements, this study's HSE06 values (r²SCAN's at metals) were off on average by 0.32 eV (28.4%) in 55 shifts of atoms at interfaces or defects (with the right sign in 50 of the 51 of 0.3 eV or more), 0.33 eV (12.1%) in 16 shifts between layers (with the right sign in 16 of the 16 of 0.3 eV or more) and 0.42 eV (42% of a typical shift of 1 eV) in 38 lines counted from another element's or from a metal's Fermi level. Our marks are 25% with nine right signs in ten for each of the first two groups, and 0.5 eV for the third. By those, the first misses. Without GeO₂'s values, whose miss led us to change Ge's PAW file, the first group was 0.29 eV (26.6%) off, and the first misses. 49 more measured values have no calculated one. A measured peak's assignment to a bonding is itself often inferred, and some were measured on another shell, as Ga's and Ge's 3d. Of the shifts in the first two groups, Ge's 5 were 0.70 eV (39%) off, too small; O's 12 were 0.50 eV (32.1%) off. As a test of the frozen core, HSE06's shifts between gas molecules were set against all-electron ΔSCF in PySCF: Ge 2p was, on average over 4 shifts, 0.04 eV (1%) too large; O 1s was, on average over 15 shifts, 0.02 eV (1%) off. In r²SCAN, a cell of twice the area moved six shifts in three clean stacks by up to 0.04 eV (4% of a shift of 1 eV), and a 4 × 4 mesh of k-points by up to 0.01. A shift between two layers includes this model's interface dipole. Its error can only be judged from the band offsets, which have the functional's own error too. In our DFT code's HSE06 its barrier for holes from Ge into amorphous GeO₂, as a mean over its interfaces, is 0.64 eV (16%) under the median of 3 laboratories' measurements, which span 0.9 eV. Over this study's defects the size checks average 0.02, 0.03 and 0.07 eV at charges 0, ±1 and ±2 (about 9, 3 and 6% of the initial-state changes), though far-reaching forms have none. At ±3 and ±4, where few have one, the correction for the defect's images averages 0.4 eV (25%). No higher charge has one, so those are the least sure. ", "notes": ["An unpaired electron splits the lines of the atoms that it lies on, and the values are of the mean.", "A hole and its periodic images can pull an empty level under the filled ones, and the lowest state then has electrons in that level, which sudden photoemission need not put there. Where that happened or was likely, or the run didn't settle, the value is instead that of the state which direct minimisation reaches from the ground state's orbitals, with no empty bands, of which VASP warns. That is so in HSE06 and r²SCAN for Ge125 in the clean stack, and in PBEsol for Ge124 in the clean stack and O166 in the clean stack.", "No value is given where the hole pulls an empty level under the filled ones, and draws electrons into it, which sudden photoemission need not do. That is so in PBEsol for Ge125 in the clean stack and O176 in charge 0, and in r²SCAN and PBEsol for Ge6 in charge 0.", "No value is given where it wasn't run, as r²SCAN's hole had drawn electrons into an empty level. That is so in HSE06 for Ge6 in charge 0."], "conventions": "A shift is positive where the binding energy is higher, and counts from a layer's mean line in the clean stack: Ge 2p from that of the Ge and O 1s from that of the amorphous GeO₂. A mean line is that of the layer's regular inner atoms, with their mean initial state and the mean screening of up to three of them. A shift's initial-state part is that of the core's Kohn–Sham level in the ground state, and its final-state part is the rest, which comes from how the hole is screened. Each binding energy is calculated as a difference from the same line in a gas, and put on an absolute scale by the measured O 1s at 539.9 eV in H₂O (as given in Huang, J. Chem. Theory Comput., 20, 7990, 2024). A shift uses no measured value. The valence edge of Ge is its bulk's, at the layer's middle in the clean stack, in each functional's own bands, and a crystal's includes spin–orbit coupling. Its distance from this cell's last filled level is our DFT code's, with r²SCAN's for PBEsol. A measurement from the Fermi level is higher by that level's height over the edge. An IAO charge is an atom's charge in our DFT code's intrinsic atomic orbitals, in HSE06, without the hole. Atoms keep their numbers in the clean stack. A depth counts from the plane that divides two layers, which an interface's own atoms can lie on either side of. Both interfaces are Ge(001) under GeO₂. Added atoms follow the last. A change is an atom's binding energy with the defect, less its own in the clean stack. Places in Å count from the defect's centre, with z across the layers. A size check is what a cell of twice the area, relaxed again, would add to a line's initial-state part, going by the potential at that atom in our DFT code's HSE06. The values don't include it.", "mean_lines_of_the_clean_stack": [{"line": "Ge 2p", "layer": "Ge", "inner_atoms": 65, "of_which_a_hole_counts_in_the_mean": 1, "shift_eV": "the zero", "Ge 2p binding energy from the valence edge of Ge, less that of gaseous GeH₄ from the vacuum, eV": {"HSE06": -7.53, "r²SCAN": -7.45, "PBEsol": -7.22}, "standard_deviation_of_their_initial_state_shifts_in_PBEsol_eV": 0.04, "slope_of_the_layer's_initial_state_shifts_along_z_in_PBEsol_eV_per_nm": -0.03, "part of the line that is screening by the other layers, in the continuum model, eV": 0.02}, {"line": "Ge 2p", "layer": "amorphous GeO₂", "inner_atoms": 11, "of_which_a_hole_counts_in_the_mean": 3, "shift_eV": {"HSE06": 2.38, "r²SCAN": 2.33, "PBEsol": 2.14}, "Ge 2p binding energy from the valence edge of Ge, less that of gaseous GeH₄ from the vacuum, eV": {"HSE06": -5.15, "r²SCAN": -5.12, "PBEsol": -5.09}, "standard_deviation_of_their_initial_state_shifts_in_PBEsol_eV": 0.16, "slope_of_the_layer's_initial_state_shifts_along_z_in_PBEsol_eV_per_nm": -0.06, "part of the line that is screening by the other layers, in the continuum model, eV": -0.22}, {"line": "O 1s", "layer": "amorphous GeO₂", "inner_atoms": 24, "of_which_a_hole_counts_in_the_mean": 3, "shift_eV": "the zero", "O 1s binding energy from the valence edge of Ge, eV": {"HSE06": 531.34, "r²SCAN": 531.52, "PBEsol": 531.73}, "standard_deviation_of_their_initial_state_shifts_in_PBEsol_eV": 0.15, "slope_of_the_layer's_initial_state_shifts_along_z_in_PBEsol_eV_per_nm": -0.06, "part of the line that is screening by the other layers, in the continuum model, eV": -0.24}], "the_same_atoms_in_the_clean_stack": [{"atom": "Ge6", "place": "1.5 Å into the Ge from interface 2", "bonds_angstrom": {"H101": 1.529, "Ge16": 2.417, "Ge100": 2.418, "Ge9": 2.432}, "iao_charge": -0.02, "Ge 2p shift, eV": {"HSE06": 0.09, "r²SCAN": 0.09, "PBEsol": 0.04}, "parts_of_PBEsol's_shift_eV": {"initial_state": -0.16, "final_state": 0.2}}, {"atom": "O176", "place": "0.9 Å into the amorphous GeO₂ from interface 2", "bonds_angstrom": {"Ge111": 1.756, "Ge100": 1.758}, "bond_angles_degrees": [136], "iao_charge": -0.83, "O 1s shift, eV": {"HSE06": -0.95, "r²SCAN": -0.94, "PBEsol": -0.93}, "parts_of_PBEsol's_shift_eV": {"initial_state": -0.17, "final_state": -0.76}}], "with_the_defect": [{"charge": "0", "net_spin_moment_mu_B": 1, "hirshfeld_spins_in_dft's_HSE06": {"Ge6": 0.55}, "Fermi levels at which our DFT code's HSE06 has it lowest of the charges that stayed at the defect, in eV over the valence edge of Ge where that layer comes nearest, in a gap of 0.67 eV": [0.0, 0.02], "place": "1.5 Å into the Ge from interface 2", "atoms_with_a_hole": [{"atom": "Ge6", "which": "0.0 Å from the defect's centre", "place": "1.5 Å into the Ge from interface 2", "bonds_angstrom": {"Ge16": 2.422, "Ge100": 2.43, "Ge9": 2.439}, "bond_angles_degrees": [107, 109, 118], "iao_charge": -0.05, "size_check_eV": -0.01}, {"atom": "O176", "which": "3.5 Å from the defect's centre", "place": "0.9 Å into the amorphous GeO₂ from interface 2", "bonds_angstrom": {"Ge111": 1.756, "Ge100": 1.759}, "bond_angles_degrees": [136], "iao_charge": -0.83, "O 1s shift, eV": {"HSE06": -1.01, "r²SCAN": -1.01}, "change_eV": {"HSE06": -0.06, "r²SCAN": -0.07}, "size_check_eV": 0.0}], "near_atoms_angstrom": {"Ge6": [0.0, 0.0, 0.0], "Ge16": [-1.45, 1.22, 1.51], "Ge100": [-1.38, -0.81, -1.83], "Ge9": [1.32, -1.62, 1.26], "O168": [1.4, 1.11, -2.75], "O149": [-0.37, -1.02, -3.26], "O160": [-2.12, -2.38, -1.52], "O176": [-2.62, 0.32, -2.37], "Ge17": [2.68, -0.19, 2.73], "Ge24": [-0.01, 2.66, 2.8], "Ge7": [-2.77, 2.73, 0.17], "Ge22": [-0.16, -3.12, 2.61], "Ge116": [0.5, 0.3, -4.03], "Ge21": [-2.95, -0.22, 2.82], "Ge1": [3.1, -2.74, -0.03], "O174": [-1.65, 3.87, -0.68], "Ge5": [-3.03, -3.04, -0.16]}, "PBEsol's initial-state changes of the near atoms' lines, with no hole, eV": {"Ge6 2p": 0.06, "Ge16 2p": 0.01, "Ge100 2p": -0.04, "Ge9 2p": 0.01, "O168 1s": 0.11, "O149 1s": -0.01, "O160 1s": 0.01, "O176 1s": -0.02, "Ge17 2p": -0.01, "Ge24 2p": -0.01, "Ge7 2p": 0.0, "Ge22 2p": 0.01, "Ge116 2p": 0.01, "Ge21 2p": 0.02, "Ge1 2p": -0.01, "O174 1s": -0.02, "Ge5 2p": -0.01}}, {"charge": "−1", "net_spin_moment_mu_B": 0, "Fermi levels at which our DFT code's HSE06 has it lowest of the charges that stayed at the defect, in eV over the valence edge of Ge where that layer comes nearest, in a gap of 0.67 eV": [0.02, 0.67], "place": "1.3 Å into the Ge from interface 2", "atoms_with_a_hole": [{"atom": "Ge6", "which": "0.0 Å from the defect's centre", "place": "1.3 Å into the Ge from interface 2", "bonds_angstrom": {"Ge16": 2.471, "Ge100": 2.473, "Ge9": 2.493}, "bond_angles_degrees": [96, 98, 104], "iao_charge": -0.21, "Ge 2p shift, eV": {"HSE06": -1.05, "r²SCAN": -1.03, "PBEsol": -0.9}, "parts_of_PBEsol's_shift_eV": {"initial_state": -0.99, "final_state": 0.09}, "change_eV": {"HSE06": -1.14, "r²SCAN": -1.12, "PBEsol": -0.94}, "parts_of_PBEsol's_change_eV": {"initial_state": -0.83, "final_state": -0.11}, "size_check_eV": 0.0}, {"atom": "O176", "which": "3.6 Å from the defect's centre", "place": "0.8 Å into the amorphous GeO₂ from interface 2", "bonds_angstrom": {"Ge111": 1.748, "Ge100": 1.783}, "bond_angles_degrees": [135], "iao_charge": -0.83, "O 1s shift, eV": {"HSE06": -1.6, "r²SCAN": -1.54, "PBEsol": -1.47}, "parts_of_PBEsol's_shift_eV": {"initial_state": -0.64, "final_state": -0.83}, "change_eV": {"HSE06": -0.65, "r²SCAN": -0.6, "PBEsol": -0.54}, "parts_of_PBEsol's_change_eV": {"initial_state": -0.48, "final_state": -0.06}, "size_check_eV": -0.01}], "near_atoms_angstrom": {"Ge6": [0.0, 0.0, 0.0], "Ge16": [-1.71, 0.77, 1.61], "Ge100": [-1.59, -1.08, -1.56], "Ge9": [0.91, -1.9, 1.34], "O168": [1.21, 0.72, -2.71], "O149": [-0.68, -1.35, -3.08], "O176": [-2.91, -0.05, -2.16], "Ge24": [-0.37, 2.26, 2.95], "Ge17": [2.33, -0.59, 2.86], "O160": [-2.33, -2.68, -1.28], "Ge7": [-3.07, 2.35, 0.38], "Ge3": [2.83, 2.66, 0.0], "Ge116": [0.2, -0.09, -3.89], "Ge128": [2.07, 2.24, -2.43], "Ge11": [0.99, 3.62, 1.36], "O174": [-1.99, 3.51, -0.49], "Ge12": [3.74, 0.87, 1.46]}, "PBEsol's initial-state changes of the near atoms' lines, with no hole, eV": {"Ge6 2p": -0.83, "Ge16 2p": -0.43, "Ge100 2p": -0.59, "Ge9 2p": -0.42, "O168 1s": -0.21, "O149 1s": -0.49, "O176 1s": -0.48, "Ge24 2p": -0.27, "Ge17 2p": -0.26, "O160 1s": -0.43, "Ge7 2p": -0.27, "Ge3 2p": -0.18, "Ge116 2p": -0.29, "Ge128 2p": -0.17, "Ge11 2p": -0.19, "O174 1s": -0.22, "Ge12 2p": -0.2}}], "agreement_of_the_functionals_on_the_changes": {"margin": 0.1, "all methods": {"on_each_atom's_sign": {"agree": 2, "disagree": 0, "too_close_to_tell": 1}, "on_each_pair's_order": {"agree": 3, "disagree": 0}}, "r²SCAN against HSE06": {"on_each_atom's_sign": {"agree": 2, "disagree": 0, "too_close_to_tell": 1}, "on_each_pair's_order": {"agree": 3, "disagree": 0}, "mean_difference": 0.02, "mean_absolute_difference_as_percent_of_the_mean_size": 4.3, "mean_absolute_difference_in_changes_between_atoms_as_percent_of_their_mean_size": 5.6}, "PBEsol against HSE06": {"on_each_atom's_sign": {"agree": 2, "disagree": 0}, "on_each_pair's_order": {"agree": 1, "disagree": 0}, "mean_difference": 0.155, "mean_absolute_difference_as_percent_of_the_mean_size": 17.3, "mean_absolute_difference_in_changes_between_atoms_as_percent_of_their_mean_size": 18.4}}, "median minutes for one hole on 32 CPUs, with each functional starting from the last one's orbitals": {"PBEsol": 7.4, "r²SCAN": 11.4, "HSE06": 71.7}, "run_times": ["single points of the ground state in VASP, in PBEsol, then r²SCAN, then HSE06, 3 runs (192 to 193 atoms): 5,471 to 10,413 s each on 32 vCPUs (AMD EPYC).", "single points with a core hole in VASP, in PBEsol, then r²SCAN, then HSE06, 12 runs (192 to 193 atoms): 3,067 to 19,117 s each on 32 vCPUs (AMD EPYC, Intel Xeon).", "single points in VASP, with no result as it passed its time limit: 43,204 s on 32 vCPUs (AMD EPYC).", "single points with a core hole and no empty bands in VASP, from PBEsol's ground state, in PBEsol, then r²SCAN, then HSE06, 2 runs (193 atoms): 17,667 to 20,409 s each on 32 vCPUs (AMD EPYC).", "single points with a core hole and no empty bands in VASP, from PBEsol's ground state, in PBEsol, 2 runs (193 atoms): 688 to 823 s each on 32 vCPUs (AMD EPYC).", "single points with a core hole in VASP, in PBEsol, then r²SCAN (192 atoms): 2,068 s on 32 vCPUs (AMD EPYC)."]}